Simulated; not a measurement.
{"material": "amorphous Si₀.₉Sc₀.₁O₁.₉₅ on Si", "family": "amorphous insulators on silicon, germanium and other cubic channels", "design": {"channel": "Si", "host": "Si", "guest": "Sc", "share": 0.1, "nitrogen": 0}, "what": "one cell of amorphous Si₀.₉Sc₀.₁O₁.₉₅", "formula": "Sc4O76Si35", "method": "Quenched from the melt with the learned potential PET-MAD, which also gave the vibrations, and relaxed with its cell in r²SCAN (our DFT code). The gap with vibrations is from one snapshot, so its difference from the gap at rest is noisy. A gap is at Γ. It passes over one filled level for every 20 anions, and up to as many empty ones that are spread over fewer than ten atoms. The optical permittivity is from r²SCAN in VASP.", "check_against_measurements": {"summary": "This method failed its check, against internal photoemission from one group on 12 channels and photoemission from seven groups on silicon. Between channels, a change in the insulator's conduction edge over the channel's valence edge was 0.68 eV off (root mean square), where 0.5 was allowed and predicting no change gives 0.70. A change of insulator was 0.69 eV off for electrons, against 0.64, and 0.87 for holes, against 0.92. Without silica, both were about twice as far off as predicting no change. Against internal photoemission, the conduction edges of insulators other than silica lay 0.5 eV too low on silicon, on average, and 0.5 eV too high on germanium. Barriers for holes were 0.7 eV too high on average, and Al₂O₃'s and HfO₂'s on silicon 0.9 to 2.3 eV too high. Nine of the alloy channels weren't compared, SiGe among them. The channel's gap, which the barrier for electrons subtracts, is unchecked, as are the density, the permittivity and the bonds.", "properties": {}}, "caveats": ["By our own rule, a cell is partly crystallised if its cations' strongest Bragg peak is over half a perfect crystal's. Glassy ones have 0.15 to 0.4 of it, and some lie between.", "The hybrid's gaps of these glasses can miss those of real films by about 2 eV either way. Silica's is 9.9 eV against a measured 8.9 (Afanas'ev and Stesmans, 2000)."], "quench_ps": 13.8, "partly_crystallised": false, "density_g_cm3": 2.292, "optical_permittivity_zz": 2.235, "gap_ev": {"r2scan": 5.566, "hse06": 7.017, "dielectric_dependent_pbe0": 9.615, "dielectric_dependent_pbe0_with_vibrations": 9.381}, "cations": {"Sc": {"anions_around": 5.25, "median_bond_angstrom": 2.062}, "Si": {"anions_around": 4.0, "median_bond_angstrom": 1.627}}, "largest_force_left_ev_angstrom": 0.065, "structure_from_learned_potential": {"lattice_angstrom": [[11.96, 0.0, 0.0], [0.0, 11.96, 0.0], [0.0, 0.0, 11.96]], "sites_fractional": [["O", 0.0984, 0.0135, 0.7078], ["Sc", 0.4102, 0.8222, 0.7069], ["O", 0.9229, 0.0723, 0.8397], ["O", 0.1304, 0.3826, 0.8863], ["Si", 0.0831, 0.2845, 0.807], ["O", 0.7555, 0.9099, 0.6367], ["Si", 0.9757, 0.6712, 0.7748], ["O", 0.0888, 0.8436, 0.512], ["Si", 0.3083, 0.6676, 0.895], ["O", 0.3617, 0.2803, 0.6199], ["O", 0.3676, 0.6708, 0.7737], ["Si", 0.3792, 0.4941, 0.0514], ["O", 0.9803, 0.1534, 0.2345], ["Si", 0.5033, 0.1254, 0.9621], ["O", 0.9988, 0.7534, 0.8771], ["O", 0.5892, 0.0381, 0.9032], ["Si", 0.1434, 0.744, 0.589], ["Si", 0.4804, 0.3517, 0.6198], ["O", 0.7092, 0.0934, 0.5247], ["Si", 0.2219, 0.5686, 0.2313], ["O", 0.199, 0.8526, 0.3297], ["O", 0.1202, 0.1674, 0.8648], ["O", 0.4519, 0.7433, 0.5674], ["O", 0.3945, 0.0601, 0.0051], ["O", 0.5462, 0.9061, 0.7211], ["Si", 0.8957, 0.3024, 0.4425], ["O", 0.6015, 0.8958, 0.4849], ["O", 0.9618, 0.1827, 0.4533], ["Si", 0.2157, 0.9615, 0.665], ["O", 0.8502, 0.724, 0.4844], ["O", 0.7898, 0.7297, 0.275], ["Si", 0.9098, 0.4634, 0.0697], ["O", 0.4903, 0.3998, 0.7479], ["O", 0.2104, 0.387, 0.5031], ["O", 0.3922, 0.4045, 0.9503], ["O", 0.7821, 0.1778, 0.1457], ["O", 0.6163, 0.3678, 0.9151], ["Si", 0.0997, 0.7982, 0.2491], ["Si", 0.5423, 0.774, 0.4694], ["O", 0.1895, 0.6019, 0.909], ["O", 0.7543, 0.5535, 0.5961], ["Si", 0.4222, 0.7369, 0.2417], ["Si", 0.0904, 0.5088, 0.9061], ["O", 0.2693, 0.4705, 0.6935], ["Sc", 0.1035, 0.8066, 0.9824], ["Si", 0.0483, 0.1549, 0.3522], ["O", 0.0855, 0.8608, 0.1327], ["O", 0.8267, 0.4554, 0.961], ["O", 0.0061, 0.5425, 0.8069], ["O", 0.4786, 0.4645, 0.1384], ["O", 0.142, 0.2878, 0.6857], ["Si", 0.7023, 0.2397, 0.0551], ["O", 0.1353, 0.2594, 0.3427], ["O", 0.9838, 0.8097, 0.3198], ["Si", 0.8481, 0.19, 0.8265], ["Si", 0.1253, 0.3829, 0.4012], ["O", 0.6216, 0.8885, 0.0711], ["O", 0.121, 0.965, 0.9193], ["O", 0.2223, 0.8234, 0.6747], ["O", 0.5887, 0.2693, 0.5975], ["Si", 0.72, 0.9581, 0.5127], ["Si", 0.2465, 0.3555, 0.6293], ["O", 0.4659, 0.2165, 0.8696], ["Si", 0.7586, 0.6227, 0.4814], ["Si", 0.0578, 0.0512, 0.834], ["O", 0.6358, 0.6767, 0.4566], ["O", 0.9462, 0.2832, 0.8018], ["O", 0.7625, 0.186, 0.7207], ["O", 0.6925, 0.5294, 0.8005], ["O", 0.3912, 0.8436, 0.1535], ["O", 0.6408, 0.5541, 0.0162], ["O", 0.0421, 0.6974, 0.6618], ["O", 0.2444, 0.9857, 0.5329], ["Si", 0.7808, 0.5936, 0.2595], ["Si", 0.8836, 0.2438, 0.2045], ["O", 0.2614, 0.4973, 0.1201], ["O", 0.5788, 0.1845, 0.0573], ["O", 0.2691, 0.7953, 0.9311], ["O", 0.8411, 0.3049, 0.3179], ["O", 0.657, 0.5477, 0.2342], ["Si", 0.5048, 0.8149, 0.0788], ["O", 0.9953, 0.3972, 0.4446], ["Si", 0.6122, 0.4806, 0.1285], ["Sc", 0.3568, 0.5791, 0.6082], ["O", 0.7751, 0.2183, 0.9384], ["Si", 0.699, 0.4769, 0.9218], ["O", 0.9315, 0.3398, 0.1197], ["Si", 0.8599, 0.8005, 0.3714], ["O", 0.5249, 0.7026, 0.1539], ["O", 0.3896, 0.6165, 0.9907], ["O", 0.7068, 0.861, 0.8564], ["O", 0.8451, 0.6811, 0.7517], ["Si", 0.161, 0.9305, 0.4358], ["O", 0.8075, 0.9209, 0.4124], ["O", 0.4696, 0.7838, 0.3564], ["Si", 0.6097, 0.9105, 0.9353], ["O", 0.8023, 0.541, 0.3831], ["O", 0.166, 0.4801, 0.3156], ["O", 0.3354, 0.6372, 0.2666], ["O", 0.0264, 0.5161, 0.0254], ["Si", 0.6691, 0.8525, 0.7239], ["O", 0.2246, 0.6554, 0.5346], ["O", 0.7985, 0.3007, 0.5357], ["Sc", 0.2979, 0.9649, 0.9204], ["O", 0.8654, 0.5488, 0.1647], ["O", 0.4866, 0.8368, 0.9398], ["Si", 0.7126, 0.2119, 0.5952], ["O", 0.6837, 0.3636, 0.116], ["O", 0.3187, 0.9823, 0.7533], ["O", 0.102, 0.0357, 0.3777], ["Si", 0.7351, 0.6185, 0.7122], ["O", 0.4631, 0.4638, 0.5476], ["O", 0.1309, 0.6685, 0.2146], ["Si", 0.4879, 0.3493, 0.8703], ["O", 0.6475, 0.7201, 0.6964]]}, "structure_after_r2scan": {"lattice_angstrom": [[11.7, 0.144, 0.455], [0.144, 12.057, -0.115], [0.455, -0.115, 12.239]], "sites_fractional": [["O", 0.0934, 0.0168, 0.7061], ["Sc", 0.3909, 0.8113, 0.7054], ["O", 0.9242, 0.0774, 0.8518], ["O", 0.1269, 0.3932, 0.8655], ["Si", 0.0795, 0.2894, 0.799], ["O", 0.7314, 0.8946, 0.6431], ["Si", 0.9768, 0.685, 0.7695], ["O", 0.0833, 0.8385, 0.5027], ["Si", 0.3098, 0.6627, 0.8819], ["O", 0.3644, 0.2811, 0.626], ["O", 0.3648, 0.6526, 0.7578], ["Si", 0.3764, 0.5033, 0.0471], ["O", 0.9763, 0.1456, 0.2289], ["Si", 0.506, 0.138, 0.9637], ["O", 0.0061, 0.7779, 0.8569], ["O", 0.6001, 0.0433, 0.917], ["Si", 0.1442, 0.7419, 0.5739], ["Si", 0.4828, 0.3513, 0.6293], ["O", 0.71, 0.0846, 0.5451], ["Si", 0.2199, 0.5667, 0.2418], ["O", 0.2011, 0.8428, 0.3212], ["O", 0.1224, 0.176, 0.855], ["O", 0.4486, 0.7399, 0.5679], ["O", 0.3855, 0.0795, 0.9896], ["O", 0.5218, 0.8911, 0.751], ["Si", 0.8973, 0.293, 0.4448], ["O", 0.5844, 0.9015, 0.4936], ["O", 0.9631, 0.1724, 0.4443], ["Si", 0.2113, 0.9614, 0.6512], ["O", 0.8724, 0.7139, 0.4707], ["O", 0.7896, 0.7269, 0.2804], ["Si", 0.911, 0.4556, 0.0738], ["O", 0.4834, 0.4069, 0.7531], ["O", 0.2208, 0.3506, 0.4862], ["O", 0.3894, 0.4031, 0.9571], ["O", 0.7717, 0.1864, 0.1553], ["O", 0.6183, 0.3851, 0.9135], ["Si", 0.1037, 0.7902, 0.2447], ["Si", 0.5439, 0.7745, 0.4732], ["O", 0.183, 0.6112, 0.9068], ["O", 0.7706, 0.5602, 0.5985], ["Si", 0.4212, 0.7377, 0.2522], ["Si", 0.0844, 0.5166, 0.9023], ["O", 0.2516, 0.4728, 0.6627], ["Sc", 0.1102, 0.816, 0.9624], ["Si", 0.05, 0.1453, 0.3372], ["O", 0.1157, 0.8272, 0.1197], ["O", 0.8351, 0.4428, 0.9681], ["O", 0.9949, 0.5624, 0.8197], ["O", 0.4737, 0.4834, 0.1314], ["O", 0.1348, 0.2868, 0.6749], ["Si", 0.6946, 0.2458, 0.0669], ["O", 0.1371, 0.2485, 0.3227], ["O", 0.9797, 0.8295, 0.3039], ["Si", 0.845, 0.1914, 0.8349], ["Si", 0.1331, 0.3652, 0.3938], ["O", 0.6271, 0.8936, 0.0812], ["O", 0.1329, 0.9759, 0.9131], ["O", 0.2145, 0.8239, 0.659], ["O", 0.5918, 0.2639, 0.6165], ["Si", 0.7074, 0.9511, 0.5261], ["Si", 0.2434, 0.3495, 0.6146], ["O", 0.4895, 0.2238, 0.8665], ["Si", 0.772, 0.6227, 0.4842], ["Si", 0.063, 0.0584, 0.8338], ["O", 0.6507, 0.6883, 0.4741], ["O", 0.94, 0.286, 0.8053], ["O", 0.7639, 0.1817, 0.7326], ["O", 0.7282, 0.5282, 0.8055], ["O", 0.3976, 0.8606, 0.1918], ["O", 0.6554, 0.5632, 0.0206], ["O", 0.0493, 0.6855, 0.6531], ["O", 0.2357, 0.9813, 0.5192], ["Si", 0.7733, 0.5928, 0.2646], ["Si", 0.8796, 0.2415, 0.2093], ["O", 0.2558, 0.5119, 0.1204], ["O", 0.5668, 0.1965, 0.0641], ["O", 0.281, 0.7982, 0.8961], ["O", 0.8399, 0.2998, 0.3274], ["O", 0.6457, 0.5576, 0.2385], ["Si", 0.5031, 0.8312, 0.099], ["O", 0.9994, 0.3844, 0.445], ["Si", 0.61, 0.4953, 0.1295], ["Sc", 0.3595, 0.5754, 0.595], ["O", 0.768, 0.2214, 0.9483], ["Si", 0.7129, 0.4803, 0.9252], ["O", 0.9323, 0.3352, 0.1261], ["Si", 0.8609, 0.7983, 0.3689], ["O", 0.5156, 0.7062, 0.146], ["O", 0.3886, 0.6167, 0.9746], ["O", 0.6969, 0.8541, 0.8624], ["O", 0.8454, 0.701, 0.7448], ["Si", 0.1579, 0.9247, 0.4252], ["O", 0.7986, 0.9105, 0.4242], ["O", 0.4842, 0.7634, 0.36], ["Si", 0.6093, 0.9169, 0.951], ["O", 0.7944, 0.5371, 0.3816], ["O", 0.1801, 0.4669, 0.3197], ["O", 0.3303, 0.6409, 0.2707], ["O", 0.0289, 0.5103, 0.0265], ["Si", 0.6504, 0.8396, 0.7398], ["O", 0.2358, 0.658, 0.516], ["O", 0.8029, 0.2901, 0.5469], ["Sc", 0.3176, 0.9713, 0.9002], ["O", 0.8594, 0.5433, 0.1665], ["O", 0.4763, 0.8612, 0.9705], ["Si", 0.7168, 0.2039, 0.6115], ["O", 0.6744, 0.3723, 0.1189], ["O", 0.3138, 0.9806, 0.7326], ["O", 0.107, 0.0277, 0.3613], ["Si", 0.7445, 0.6211, 0.7164], ["O", 0.4764, 0.4564, 0.5511], ["O", 0.1142, 0.6553, 0.2451], ["Si", 0.494, 0.357, 0.8713], ["O", 0.6359, 0.7067, 0.7162]]}, "run_times": ["r²SCAN and HSE06 on the channel's crystal in our DFT code (8 atoms): 26 s on 16 vCPUs (Intel Xeon).", "melt, quench and vibrations of the glass with PET-MAD, 6 runs (115 atoms): 929 to 3,135 s each on 4 vCPUs (AMD EPYC, Intel Xeon).", "r²SCAN relaxation of the glass in our DFT code, 6 runs (115 atoms): 183 to 496 s each on 16 vCPUs (AMD EPYC, Intel Xeon).", "levels of the glass in our DFT code, once with HSE06 and twice with dielectric-dependent PBE0, 6 runs (115 atoms): 244 to 432 s each on 16 vCPUs (AMD EPYC, Intel Xeon).", "melt and quench of the insulator on the channel with PET-MAD, 10 runs (231 atoms): 555 to 1,466 s each on 16 vCPUs (AMD EPYC, Intel Xeon).", "r²SCAN relaxation of the stack in our DFT code, 10 runs (231 atoms): 99 to 175 s each on 16 vCPUs (AMD EPYC, Intel Xeon)."]}